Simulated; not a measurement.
{"formula": "CoPdPt2", "space_group": "R-3m", "property": "optical response and colour of a metal", "method": {"name": "r²SCAN", "program": "dft", "known_error": "In our tests on 21 metals, its reflectance near 633 nm missed the measured one by 4 percentage points in the median, but by 19 to 28 in copper, TiN and AuAl₂, and in an earlier test by 38 in VN."}, "notes": ["The spectrum is that of independent particles, without local fields or spin–orbit coupling. The free electrons' damping isn't calculated, but taken as 0.1 eV. The transitions between bands are smeared by 0.1 eV, and their lifetimes, which would smooth peaks and dips, are left out.", "A reflectance is a flat surface's at normal incidence, and the colour is that of its mirror reflection in daylight. They and ε are means over polarisations. The film is free-standing and has that mean ε, and the sunlight is AM1.5G. The sphere is far smaller than the wavelength, and a value for a range is a mean over photon energy.", "These are the figures of the magnetic order that is given, and can change much with that order. The plasma energy and colour can be far off if the moments are false.", "The lowest plasmon is taken as the first energy at which ε₁ rises through zero with an ε₂ under 2, or under 5 if that zero is sharp.", "The remaining notes are on the crystal's structure and ground state.", "r²SCAN puts the magnetic metals Cr, Fe and Co too low in energy beside many of their compounds, so one that has been made can seem unstable, most of all where that element is among its competing phases.", "r²SCAN can give a metal moments that are too large, or that the real one lacks, and can choose the wrong order."], "structure": {"cell": {"a": 2.726, "c": 26.656}, "sites": [["Co", "3a", 0, 0, 0], ["Pd", "3b", 0, 0, 0.5], ["Pt", "6c", 0, 0, 0.2554]], "relaxed_in": "r²SCAN", "starting_structure": "a calculated one from the Alexandria database"}, "values": {"unscreened_plasma_energy_of_free_electrons_eV": 6.89, "least_unscreened_plasma_energy_over_polarisations_eV": 4.23, "polarisation_of_plasmon_and_onset": "across c", "lowest_plasmon_eV": null, "interband_onset_eV": null, "reflectance_percent": {"450 nm": 66, "550 nm": 67, "633 nm": 73, "650 nm": 74}, "permittivity_at_633_nm": {"ε1": -16, "ε2": 20}, "interband_ε2": {"0.5 eV": 80, "0.75 eV": 72, "1 eV": 52, "1.25 eV": 40, "1.5 eV": 31, "2 eV": 19, "3 eV": 13, "5 eV": 5.0}, "plasmonic_quality_−ε1/ε2_at_633_nm": 0.81, "colour_CIELAB": {"L*": 86, "a*": 2, "b*": 2, "C*": 3}, "sunlight_absorbed_by_an_opaque_piece_percent": 26, "daylight_through_a_10_nm_film_percent": 20, "width_of_hyperbolic_range_eV": 0.0, "absorption_of_a_small_sphere_in_water_um2_per_um3": {"400 to 700 nm": 13, "700 to 1350 nm": 2.5}, "mean_interband_ε2_from_800_to_2500_nm": 53}, "ground_state": {"method": "r²SCAN", "program": "dft", "energy_above_hull_meV_per_atom": 31, "magnetic_order": "ferromagnetic"}, "notes_on_the_results": {"notes": ["The free electrons' plasma energy is 6.89 eV (7.9 across c and 4.2 along c). The plasmon is given for light polarised across c, where the crystal conducts best. That polarisation's ε₁ first rises through zero at 6.77 eV, but with an ε₂ of 3.7 that is too damped to count as a plasmon. With such a loss a zero counts only if its width is under a fifth of its energy, and this one's width is 6.74 eV. That polarisation has no plasmon up to 24 eV.", "For light polarised across c, the ε₂ of the transitions between bands is already over 1 at 0.3 eV, the lowest energy that is looked at, so no onset is given.", "At 633 nm, by axis, ε is −19 + 17i across c and −10 + 26i along c. Depending on the polarisation, it reflects 76% across c and 66% along c, a contrast of 10 points.", "The absorption of a small sphere of it in water has no strong, clear peak between 0.5 and 5 eV, but rises to 105 μm² per μm³ by 5 eV. The sphere's plasmon needs ε₁ near −3.5 and a small ε₂.", "From 6.77 eV to 7.28 eV, ε₁ is negative for one polarisation and positive for another, and that is the widest of several such stretches. But to count as hyperbolic it has to be larger in size than ε₂ in both, and no such range is 0.05 eV wide. Within that stretch it comes nearest at 7.00 eV, where ε is 0.27 + 3.8i across c and −0.27 + 3.8i along c.", "The remaining notes are on the crystal's structure and ground state.", "The crystal lies 31 meV per atom above another structure of this formula, one built by analogy with a form of CoNiPt₂, in space group P4/mmm."]}, "run_times": {"this_property": ["r²SCAN single point with independent-particle optics (4 atoms, 5,776 k-points, 2,888-point k-mesh for the optics, 79 bands, k·p interpolation between the k-points, spin-polarised): 49 s on 16 vCPUs (AMD EPYC)."]}}